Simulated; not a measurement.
{"formula": "Ba2MgSb2", "space_group": "Cmc2_1", "property": "Bader charges", "method": {"name": "r²SCAN+rVV10, with Bader's analysis of the density", "program": "our DFT code", "known_error": "In our tests on over 100 crystals, our DFT code's and VASP's mean charges of an element differed by 0.01 e in the median, and by about 0.3 e at most, in perchlorates, where our DFT code's match a calculation with all the electrons."}, "notes": ["Sites are numbered by element in the order of the structure's list, and are given only where an element's atoms differ by 0.05 e or more.", "A Bader charge is not an oxidation state: in a salt it's usually smaller, and in an alloy it also counts how the atoms share the space.", "Our own script averages the atoms' charges, and gives any maximum of the density on a bond between two like atoms of a non-metal or metalloid to those atoms.", "The values leave out spin–orbit coupling.", "The remaining notes are on the crystal's structure and ground state.", "Without spin–orbit coupling, a narrow gap in r²SCAN+rVV10 of a compound of Sb, Te, Hg or Tl can be too wide as well as too narrow.", "With spin–orbit coupling a gap in r²SCAN+rVV10 is usually too narrow, so it needn't be nearer the real one than the gap without."], "values": {"mean_charges_e": {"Ba": 1.29, "Mg": 1.48, "Sb": -2.03}, "charges_of_unlike_sites_e": {"Ba1": 1.25, "Ba2": 1.33, "Sb1": -2.07, "Sb2": -2.0}, "mean_basin_volumes_Å3": {"Ba": 31.4, "Mg": 8.8, "Sb": 59.5}}, "structure": {"cell": {"a": 4.901, "b": 18.34, "c": 8.477}, "sites": [["Ba", "4a", 0, 0.0351, 0], ["Ba", "4a", 0, 0.2049, 0.3244], ["Mg", "4a", 0, 0.408, 0.1448], ["Sb", "4a", 0, 0.1673, 0.7211], ["Sb", "4a", 0, 0.4393, 0.7956]], "relaxed_in": "r²SCAN+rVV10", "starting_structure": "a calculated one from the Open Quantum Materials Database"}, "ground_state": {"method": "r²SCAN+rVV10", "program": "our DFT code", "energy_above_hull_meV_per_atom": 5, "magnetic_order": "none"}, "notes_on_the_results": {"notes": ["The remaining notes are on the crystal's structure and ground state.", "The crystal lies 5 meV per atom above another structure of this formula, one built by analogy with a form of Ba₂ZnSb₂, in space group Ibam."]}, "run_times": {"this_property": ["Our DFT code, r²SCAN+rVV10 single point with Bader charges (10 atoms, 144 k-points): 62 s on 4 vCPUs (AMD EPYC)."]}}